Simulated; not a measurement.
{"step": "TaCp2* + H* → Ta(Cp)* + CpH*", "abbreviations": {"CpH": "cyclopentadiene, C5H6", "Cp": "cyclopentadienyl, C5H5"}, "face": "ε-TaN(10-11)", "about": "Part of a network of reactions for the thermal atomic layer deposition of TaN on itself. The slab was cut from the crystal at rev-vdW-DF2's lattice (a = 5.210, c = 2.913 Å), and is 9.2 Å thick, with its lowest 58% of atoms held and N outermost. In rev-vdW-DF2 it had the lowest surface energy of 12 endings with the film's own formula, of 4 low-index faces that aren't polar, each in its smallest cell. In rev-vdW-DF2's tests of this slab with Cl, CO and an adatom, a finer k-mesh than the energies' moved an energy of adsorption by up to 0.02 eV (0.7%), a wider cell (where the site was the same) by 0.006 eV (0.3%), and more held layers by 0.03 eV (1.1%), where the percentages are of those energies' mean size. Vibrations are taken on a rigid slab, so by the reduced mass the stretch of a bond to one of its N, other than H's, can be a quarter or more too low. The film is taken to be this form of the crystal, though it may grow in another, or be amorphous.", "method": "Plane-wave PAW DFT in our DFT code. rev-vdW-DF2 made the structures and vibrations, from starts that learned potentials proposed, and r²SCAN+rVV10, optB88-vdW and RPBE are single points on those structures. optB88-vdW is close kin to rev-vdW-DF2, so their agreement shows little, and RPBE has no dispersion, so it binds large fragments too weakly. A star marks what is adsorbed. Each fragment is alone in its cell on a clean face, where a film that grows is crowded and rough. Energies are electronic, with no zero-point energy unless they say so. The slab is Ta84N84, with its lowest 98 atoms held, in a cell of 1.96 nm² by 27.5 Å, with a dipole correction. Its k-mesh is 2×2 shifted for structures and 2×2 shifted for energies, which are extrapolated from a Gaussian smearing of 0.2 eV. Each energy had a search for lower electronic states. rev-vdW-DF2's also tested for a magnet, and the other methods have spin only where it found one. Wavenumbers are with the slab held still, so by the reduced mass the stretch of a bond to one of its atoms is too low, by up to about half where that atom is much the lighter. Reactants and products are each at their lowest found, and apart, from runs that aren't among those timed here. Atoms count as bonded within 1.22 times the sum of their covalent radii plus 0.1 Å, and hollows of different stacking aren't told apart.", "search": "The learned potential PET-MAD began 64 scans, and refined the lowest. Another learned potential climbed from 32 copies of the lowest tops. A second search began from a low pose of TaCp2* that DFT had relaxed. DFT tried 3 of the lowest paths, and a lower one may exist. Moves between sites and conformers are taken to be faster than the step. One calculator jumped between all these structures, which is the likely cause of any warning on its trajectory's energy.", "known_errors": ["Against 15 barriers of small molecules on Ru, Rh, Ir and NiAl, derived from measurements (three are those of functionals that match molecular beams, one of them RPBE), the mean absolute error was 0.41 eV (46% of the mean size) in rev-vdW-DF2, 0.50 (55%) in r²SCAN+rVV10, 0.35 (39%) in optB88-vdW and 0.16 (18%) in RPBE. On average rev-vdW-DF2 put the 7 from the gas 0.56 eV (77%) too low, the 5 splittings on the surface 0.29 eV (31%) too low and the 3 recombinations 0.28 eV (22%) too high. In rev-vdW-DF2, 29 differences between them of over 0.2 eV (0.87 on average) were 58% off, and 86% had the right sign. So rev-vdW-DF2 missed our pass mark (0.2 eV and 25%, with differences under 50% off and 85% right in sign). RPBE met it. Trends between faces are barely tested. No measured case had a halogen, a precursor or a large ligand, or was on Mo or a silicide.", "In all 26 whole reactions that were checked against tabulated enthalpies (of metal halides, carbonyls and RuO₄), all four methods put the way from the gaseous precursor to the film too far uphill, by a mean 1.6 to 1.9 eV a molecule (47% to 57% of the mean size). Their spread doesn't show this error, and how it's shared among the steps is unknown.", "A random 162 steps were searched again on PET-MAD alone, about three times as hard and from another seed. In rev-vdW-DF2 its top was over 0.1 eV lower (about 14% of a typical barrier) in 24, and that much higher in 11. Only 10 of the lower ones were converged saddles that lead to the products, and those were at most 0.5 eV lower.", "As a test of the program alone, VASP made r²SCAN+rVV10 single points on the same structures for 1099 steps of smaller fragments without spin. Its barriers differed from our DFT code's by a mean 0.004 eV (0.6% of their mean size), and by at most 0.03."], "outcome": "The top is a saddle that was converged on DFT's forces, with a negative curvature along its mode. DFT relaxations from its two sides gave the structures before and after it. Those could stop at 0.05 eV/Å, so either may be a shelf and no true minimum.", "reaction_energy_eV": {"rev-vdW-DF2": 0.49, "r²SCAN+rVV10": 0.44, "optB88-vdW": 0.41, "RPBE": 0.22, "range": "0.27 eV, 69% of their mean size (0.08 eV without RPBE)", "signs": "agree"}, "in_rev-vdW-DF2": {"apart": {"TaCp2*": "Ta to 2 N and 4 Ta; C to 1 Ta (×2); C to 1 N and 2 Ta; C to 2 Ta (×2)", "H*": "H to 2 Ta", "Ta(Cp)*": "Ta to 2 N and 4 Ta; C to 1 Ta", "CpH*": "C to 2 Ta; C to 3 Ta; H to 1 Ta; C to 1 Ta (×2)"}, "along_the_path": {"before": {"eV_against_the_top_on_the_structures_mesh": -0.59, "parting_Ta1–C6_Å": 2.4, "forming_C8–H22_Å": 2.6, "bonded": "Ta to 2 N and 3 Ta; C to 1 Ta (×2); C to 2 Ta; H to 2 Ta; C to 3 Ta; H to 1 Ta (×3)"}, "top": {"eV_against_the_top_on_the_structures_mesh": 0.0, "parting_Ta1–C6_Å": 2.46, "forming_C8–H22_Å": 1.54, "bonded": "Ta to 2 N and 3 Ta; C to 1 Ta (×2); C to 2 Ta (×2); H to 2 Ta; H to 1 Ta (×3)"}, "after": {"eV_against_the_top_on_the_structures_mesh": -1.19, "parting_Ta1–C6_Å": 3.33, "forming_C8–H22_Å": 1.1, "bonded": "Ta to 2 N and 4 Ta; C to 1 Ta (×3); H to 1 Ta (×2)"}}, "at_the_top": {"bonds_to_the_slab_Å": {"Ta1–N(s)": [2.06, 2.22], "Ta1–Ta(s)": [2.87, 2.96, 3.08], "C2–Ta(s)": [2.53], "C8–Ta(s)": [2.44, 2.77], "H9–Ta(s)": [1.91, 2.1], "C10–Ta(s)": [2.38, 2.67], "H11–Ta(s)": [2.1], "C14–Ta(s)": [2.48], "H15–Ta(s)": [2.23], "H22–Ta(s)": [1.91]}, "own_bonds_Å": {"C2–C4": 1.43, "Ta1–C6": 2.46, "C4–C6": 1.43, "C6–C8": 1.46, "C8–H9": 1.2, "C2–C10": 1.48, "C8–C10": 1.5, "Ta1–C12": 2.31, "Ta1–C14": 2.28, "C12–C14": 1.46, "Ta1–C16": 2.46, "C14–C16": 1.45, "Ta1–C18": 2.49, "C16–C18": 1.41, "Ta1–C20": 2.44, "C12–C20": 1.42, "C18–C20": 1.43}, "bader_charge_e": -0.42, "bader_charges_e": {"Ta1": 1.47, "C2": -0.22, "C4": -0.05, "C6": -0.2, "C8": -0.16, "C10": -0.38, "C12": -0.18, "C14": -0.35, "C16": -0.15, "C18": -0.12, "C20": -0.15}, "work_function_eV": {"clean": 4.27, "with_it": 3.78}, "d_band_centre_of_the_bonded_atoms_when_clean_eV": 0.89, "largest_move_of_a_slab_atom_Å": 0.14, "wavenumbers_cm-1": "937i 56 83 101 105 127 142 150 178 205 218 262 293 313 318 326 541 561 568 595 609 686 690 737 753 765 787 798 812 818 843 876 884 894 930 954 988 1006 1025 1037 1042 1051 1077 1087 1128 1177 1196 1276 1281 1328 1350 1359 1379 1410 1474 1569 1899 2670 2835 3053 3110 3127 3131 3137 3150 3158", "structure_Å": "Ta1 0.00 0.00 1.16; C2 -1.87 -3.01 1.77; H3 -1.98 -4.02 2.17; C4 -1.47 -1.94 2.63; H5 -0.93 -2.09 3.56; C6 -2.09 -0.71 2.26; H7 -2.22 0.16 2.90; C8 -2.99 -0.97 1.14; H9 -2.76 -0.14 0.31; C10 -2.87 -2.44 0.85; H11 -3.86 -2.91 1.11; C12 2.07 -0.03 2.20; H13 2.96 -0.51 1.82; C14 1.68 1.35 1.90; H15 2.42 2.06 1.45; C16 0.62 1.71 2.81; H17 0.13 2.68 2.85; C18 0.31 0.57 3.57; H19 -0.49 0.49 4.31; C20 1.20 -0.49 3.23; H21 1.24 -1.48 3.68; H22 -4.48 -0.63 1.32; Ta(s) -1.63 -0.94 -1.27; Ta(s) 1.59 -1.42 -0.89; N(s) -0.64 0.89 -0.77; Ta(s) 1.34 1.92 -0.50; N(s) -0.18 -1.74 0.06; Ta(s) -0.86 -3.61 -0.47; Ta(s) -4.49 0.10 -0.45; Ta(s) -4.16 -3.37 -0.92"}}, "notes": ["Whatever has over nine atoms other than H is in a wider cell than the rest. Each energy is taken against its own cell's clean slab."], "run_times": ["a search for a fragment's poses with the learned potential PET-MAD (189 atoms): 1,818 s on 16 vCPUs (Intel Xeon).", "a search for a step's saddles with the learned potential PET-MAD, 2 runs (190 atoms): 3,566 to 8,847 s each on 16 vCPUs (AMD EPYC).", "a run of our DFT code that needed more memory, 3 runs (168 to 190 atoms): 312 to 1,431 s each on 16 vCPUs (AMD EPYC, Intel Xeon).", "rev-vdW-DF2 search for a saddle and its ends in our DFT code, with the learned potential PET-MAD choosing the steps (190 atoms): 31,926 s on 32 vCPUs (Intel Xeon).", "rev-vdW-DF2 relaxation of a slab in our DFT code (168 atoms): 202 s on 16 vCPUs (Intel Xeon).", "rev-vdW-DF2 single point on a slab in our DFT code, with a search for lower electronic states, 2 runs (168 to 190 atoms): 574 to 890 s each on 32 vCPUs (AMD EPYC).", "r²SCAN+rVV10 single point on a slab in our DFT code, with a search for lower electronic states, 2 runs (168 to 190 atoms): 562 to 1,000 s each on 16 vCPUs (AMD EPYC, Intel Xeon).", "optB88-vdW single point on a slab in our DFT code, with a search for lower electronic states, 2 runs (168 to 190 atoms): 291 to 496 s each on 16 vCPUs (Intel Xeon).", "RPBE single point on a slab in our DFT code, with a search for lower electronic states, 2 runs (168 to 190 atoms): 157 to 431 s each on 16 vCPUs (AMD EPYC, Intel Xeon).", "rev-vdW-DF2 single point on a slab in our DFT code, with a search for lower electronic states (168 atoms): 192 s on 16 vCPUs (AMD EPYC).", "searches for saddles and their ends with a learned potential, and not DFT (190 atoms): 47 s on one shared H100.", "rev-vdW-DF2 search for a saddle and its ends in our DFT code, with the learned potential PET-MAD choosing the steps, 2 runs (190 atoms): 2,975 to 9,919 s each on 16 vCPUs (AMD EPYC, Intel Xeon).", "rev-vdW-DF2 force constants of an adsorbate by finite differences in our DFT code, 4 runs (190 atoms): 3,453 to 7,354 s each on 16 vCPUs (AMD EPYC, Intel Xeon)."]}